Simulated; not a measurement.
{"formula": "Y2Ru5SiB2", "space_group": "P4/mbm", "property": "optical response and colour of a metal", "method": {"name": "r²SCAN", "program": "dft", "known_error": "In our tests on 21 metals, its reflectance near 633 nm missed the measured one by 4 percentage points in the median, but by 19 to 28 in copper, TiN and AuAl₂, and in an earlier test by 38 in VN."}, "notes": ["The spectrum is that of independent particles, without local fields or spin–orbit coupling. The free electrons' damping isn't calculated, but taken as 0.1 eV. The transitions between bands are smeared by 0.1 eV, and their lifetimes, which would smooth peaks and dips, are left out.", "A reflectance is a flat surface's at normal incidence, and the colour is that of its mirror reflection in daylight. They and ε are means over polarisations. The film is free-standing and has that mean ε, and the sunlight is AM1.5G. The sphere is far smaller than the wavelength, and a value for a range is a mean over photon energy. The dip is the lowest clear local minimum from 390 to 750 nm, and its place is only rough.", "The lowest plasmon is taken as the first energy at which ε₁ rises through zero with an ε₂ under 2, or under 5 if that zero is sharp. The strongest peak of energy loss can lie far higher. Over 8 eV ε₁ often grazes zero, so the plasmon can be many eV wide, and another zero could have counted. Its energy hasn't been tested against measurement."], "values": {"unscreened_plasma_energy_of_free_electrons_eV": 3.63, "least_unscreened_plasma_energy_over_polarisations_eV": 2.88, "polarisation_of_plasmon_and_onset": "along c", "lowest_plasmon_eV": 16.74, "interband_onset_eV": null, "reflectance_percent": {"450 nm": 41, "550 nm": 40, "633 nm": 43, "650 nm": 44}, "permittivity_at_633_nm": {"ε1": 3.0, "ε2": 13}, "dip_in_reflectance": {"wavelength_nm": 540, "reflectance_percent": 40}, "interband_ε2": {"0.5 eV": 82, "0.75 eV": 44, "1 eV": 25, "1.25 eV": 19, "1.5 eV": 16, "2 eV": 13, "3 eV": 15, "5 eV": 11}, "colour_CIELAB": {"L*": 70, "a*": 3, "b*": -1, "C*": 3}, "sunlight_absorbed_by_an_opaque_piece_percent": 47, "daylight_through_a_10_nm_film_percent": 34, "width_of_hyperbolic_range_eV": 0.0, "absorption_of_a_small_sphere_in_water_um2_per_um3": {"400 to 700 nm": 13, "700 to 1350 nm": 7.5}, "mean_interband_ε2_from_800_to_2500_nm": 32}, "structure": {"cell": {"a": 9.456, "c": 3.058}, "sites": [["Y", "4g", 0.1758, 0.6758, 0], ["Ru", "2c", 0, 0.5, 0.5], ["Ru", "8j", 0.0677, 0.2121, 0.5], ["Si", "2a", 0, 0, 0], ["B", "4g", 0.377, 0.877, 0]], "relaxed_in": "r²SCAN", "starting_structure": "a calculated one from the Alexandria database"}, "ground_state": {"method": "r²SCAN", "program": "dft", "energy_above_hull_meV_per_atom": 40, "magnetic_order": "none"}, "notes_on_the_results": {"notes": ["The free electrons' plasma energy is 3.63 eV (2.9 across c and 4.8 along c). The plasmon is given for light polarised along c, where the crystal conducts best. That polarisation's ε₁ first rises through zero at 1.37 eV, but with an ε₂ of 11 that is too damped to count as a plasmon. The lowest zero that is sharp, or has little loss, is the plasmon at 16.74 eV.", "Up to 8 eV, the mean ε₂ of the transitions between bands has a local peak of 17 at 3.6 eV. For light polarised along c, the ε₂ of the transitions between bands is already over 1 at 0.3 eV, the lowest energy that is looked at, so no onset is given. A clear window, in which it stays under 1 just above the plasmon, is looked for only where the plasmon lies under 5 eV.", "At 633 nm, depending on the polarisation, it reflects 45% across c and 39% along c, a contrast of 6 points.", "The absorption of a small sphere of it in water has no strong, clear peak between 0.5 and 5 eV, but rises to 43 μm² per μm³ by 5 eV. The sphere's plasmon needs ε₁ near −3.5 and a small ε₂.", "From 4.10 eV to 5.40 eV, ε₁ is negative for one polarisation and positive for another, and that is the widest of several such stretches. But to count as hyperbolic it has to be larger in size than ε₂ in both, and no such range is 0.05 eV wide. Within that stretch it comes nearest at 4.73 eV, where ε is 2.4 + 12i across c and −2.7 + 13i along c."]}, "run_times": {"this_property": ["r²SCAN single point with independent-particle optics (20 atoms, 224 k-points, 112-point k-mesh for the optics, 269 bands, k·p interpolation between the k-points): 3.3 min on 4 vCPUs (AMD EPYC)."]}}